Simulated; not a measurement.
{"step": "N2H4* → NH2NH* + H*", "covered_by": "CH2CHCH2*, 3 in the cell, or 2.7 a nm²", "face": "Mo(321)", "about": "Part of a network of reactions for the thermal atomic layer deposition of Mo on itself. The slab was cut from the crystal at rev-vdW-DF2's lattice (a = 3.149 Å), and is 8.2 Å thick, with its lowest 45% of atoms held. It has narrow (110) terraces, between close-packed steps. In rev-vdW-DF2's tests of this slab with Cl, CO and an adatom, a finer k-mesh than the energies' moved an energy of adsorption by up to 0.02 eV (0.9%), a wider cell (where the site was the same) by 0.010 eV (0.5%), and more held layers by 0.007 eV (0.4%), where the percentages are of those energies' mean size.", "method": "Plane-wave PAW DFT in our DFT code. rev-vdW-DF2 made the structures and vibrations, from starts that learned potentials proposed, and r²SCAN+rVV10, optB88-vdW and RPBE are single points on those structures. optB88-vdW is close kin to rev-vdW-DF2, so their agreement shows little. RPBE has no dispersion, so it binds large fragments too weakly, to the slab and to each other. A star marks what is adsorbed. Energies are electronic, with no zero-point energy unless they say so. PET-MAD ran with D3 dispersion. The slab is Mo66, with its lowest 30 atoms held, in a cell of 1.11 nm² by 25 Å, with a dipole correction. Its k-mesh is 2×2 shifted for structures and 3×3 for energies, which are extrapolated from a Gaussian smearing of 0.2 eV. Each energy had a search for lower electronic states. rev-vdW-DF2's also tested for a magnet, and the other methods have spin only where it found one. In a bond or a structure the slab's atoms are marked (s) and the layer's (l), and z is from the slab's highest atom under the layer alone. Atoms count as bonded within 1.22 times the sum of their covalent radii plus 0.1 Å, and hollows of different stacking aren't told apart. Wavenumbers are with the slab held still, so by the reduced mass the stretch of a bond to one of its atoms is too low, by up to about half where that atom is much the lighter. The layer is held still too, so the stretch of a heavy atom's bond to one of its light atoms can be several times too low. The layer's copies are spectators, and whatever the equation names is added to them. Every structure has that same count, which stay whole on the slab but are arranged anew, and its energy is taken against the layer alone, as its own search arranged it, which needn't be the lowest way. What is added can squeeze the spectators into the rest of a small cell, which can cost more than on a wide face at this coverage. Only a metal atom that is added, bare or in a complex, may bond to spectators, and not if one of its ligands is their like. Any other bond to one counts as another species, and so as another step. Whether such a layer would form, or last at a process's temperature, isn't tested here. Each reactant and product is at its lowest found, in a cell of its own with the whole layer.", "the_layer_alone_in_rev-vdW-DF2": {"copies_by_their_bonds": {"C to 1 Mo; C to 2 Mo; C to 3 Mo; H to 1 Mo (×2)": 3}}, "search": "The learned potential PET-MAD began 18 scans and 40 guesses with the bonds half made, tried tops in 64 further arrangements of the spectators, and refined the lowest. DFT tried 3 of its lowest paths, and a lower one may exist. Moves between sites, of the spectators too, are taken to be faster than the step.", "known_errors": ["Against 15 barriers of small molecules on Ru, Rh, Ir and NiAl, derived from measurements (three are those of functionals that match molecular beams, one of them RPBE), the mean absolute error was 0.41 eV (46% of the mean size) in rev-vdW-DF2, 0.50 (55%) in r²SCAN+rVV10, 0.35 (39%) in optB88-vdW and 0.16 (18%) in RPBE. On average rev-vdW-DF2 put the 7 from the gas 0.56 eV (77%) too low, the 5 splittings on the surface 0.29 eV (31%) too low and the 3 recombinations 0.28 eV (22%) too high. In rev-vdW-DF2, 29 differences between them of over 0.2 eV (0.87 on average) were 58% off, and 86% had the right sign. So rev-vdW-DF2 missed our pass mark (0.2 eV and 25%, with differences under 50% off and 85% right in sign). RPBE met it. Trends between faces are barely tested. No measured case had a halogen, a precursor or a large ligand, or was on Mo or a silicide.", "That check is of clean faces. Among spectators only two values were checked, water's binding among O on Ru and CO's barrier to burning among O on Rh (with 0.44 of a layer, against the measured 0.5), and the mean absolute error was 0.18 eV (20% of the mean size) in rev-vdW-DF2, 0.33 (37%) in r²SCAN+rVV10, 0.18 (21%) in optB88-vdW and 0.27 (30%) in RPBE. These are too few for a pass.", "A lower arrangement may exist. A fragment that is no step's reactant has seldom had such a start.", "Of 161 random states and tops on covered faces, a search twice as long from another seed found one lower by over 0.1 eV for 29 (18%), by 1.12 eV at most, and only a higher one for 25. It found one for 1 of the 2 that had none.", "In 14 random cases with no spin in the narrower cells, VASP's r²SCAN+rVV10 gave the saddles' heights over their two ends within 0.008 eV of this program's on average (1.0% of their mean size), and 0.04 eV at worst."], "outcome": "The top is a saddle that was converged on DFT's forces, with a negative curvature along its mode. DFT relaxations from its two sides gave the structures before and after it. Those could stop at 0.05 eV/Å, so either may be a shelf and no true minimum.", "top_above_the_reactants_eV": {"covered": {"rev-vdW-DF2": 0.42, "r²SCAN+rVV10": 0.45, "optB88-vdW": 0.4, "RPBE": 0.49, "range": "0.09 eV, 20% of their mean size (0.05 eV without RPBE)"}, "clean": {"rev-vdW-DF2": 0.6, "r²SCAN+rVV10": 0.65, "optB88-vdW": 0.66, "RPBE": 0.81}}, "top_above_the_free_molecule_eV": {"covered": {"rev-vdW-DF2": -0.95, "r²SCAN+rVV10": -1.0, "optB88-vdW": -0.91, "RPBE": 0.27, "range": "1.27 eV, 162% of their mean size (0.09 eV without RPBE)", "signs": "differ, but only by RPBE's"}, "clean": {"rev-vdW-DF2": -1.28, "r²SCAN+rVV10": -1.41, "optB88-vdW": -1.2, "RPBE": -0.33}}, "top_above_the_products_eV": {"covered": {"rev-vdW-DF2": 1.39, "r²SCAN+rVV10": 1.52, "optB88-vdW": 1.34, "RPBE": 1.32, "range": "0.20 eV, 14% of their mean size (0.18 eV without RPBE)"}, "clean": {"rev-vdW-DF2": 1.73, "r²SCAN+rVV10": 1.89, "optB88-vdW": 1.8, "RPBE": 1.84}}, "reaction_energy_eV": {"covered": {"rev-vdW-DF2": -0.98, "r²SCAN+rVV10": -1.08, "optB88-vdW": -0.94, "RPBE": -0.83, "range": "0.25 eV, 26% of their mean size (0.14 eV without RPBE)", "signs": "agree"}, "clean": {"rev-vdW-DF2": -1.14, "r²SCAN+rVV10": -1.24, "optB88-vdW": -1.15, "RPBE": -1.03}}, "rise_of_the_top_from_the_clean_face_eV": {"rev-vdW-DF2": 0.32, "r²SCAN+rVV10": 0.41, "optB88-vdW": 0.29, "RPBE": 0.6, "range": "0.31 eV, 77% of their mean size (0.12 eV without RPBE)", "signs": "agree"}, "rates": {"about": "By transition-state theory, at kT/h over the highest in free energy of the top and the two sides, with no tunnelling, diffusion or count of equivalent paths. Where two fragments meet, a constant is per site, and is to be multiplied by both coverages. The adsorbate's atoms vibrate harmonically on a rigid slab, with imaginary modes and those under 50 cm⁻¹ raised to that, which understates the entropy of what is loosely bound. They leave out the layer's own vibrations and the entropy of its arrangements.", "°C": [200, 300, 400], "forward": {"rev-vdW-DF2_zero_point_change_to_the_top_eV": -0.18, "rev-vdW-DF2_prefactor_over_the_top_at_300_°C_per_s": "2.7e+12", "log10_rate_constant_per_s": {"rev-vdW-DF2": [9.9, 10.4, 10.7], "r²SCAN+rVV10": [9.6, 10.1, 10.5], "optB88-vdW": [10.1, 10.5, 10.8], "RPBE": [9.1, 9.7, 10.2], "range": [1.0, 0.8, 0.6], "range_without_RPBE": [0.5, 0.4, 0.3]}}, "backward": {"rev-vdW-DF2_zero_point_change_to_the_top_eV": -0.02, "rev-vdW-DF2_prefactor_over_the_top_at_300_°C_per_s": "6.2e+12", "log10_rate_constant_per_s": {"rev-vdW-DF2": [-1.9, 0.7, 2.5], "r²SCAN+rVV10": [-3.3, -0.4, 1.6], "optB88-vdW": [-1.3, 1.2, 2.9], "RPBE": [-1.1, 1.4, 3.1], "range": [2.2, 1.8, 1.5], "range_without_RPBE": [2.0, 1.6, 1.3]}}, "from_the_gas": {"about": "Of an ideal gas that is trapped at every collision, and then either leaves or takes this step, on 15 sites a nm². It assumes a free way to where the path begins, which may be a ready hole in the layer, so the real chance may be orders of magnitude lower.", "collisions_per_site_and_s_at_10_Pa": [14000.0, 13000.0, 12000.0], "log10_chance_per_collision_if_the_way_in_is_free": {"rev-vdW-DF2": [0.0, 0.0, 0.0], "r²SCAN+rVV10": [0.0, 0.0, 0.0], "optB88-vdW": [0.0, 0.0, 0.0], "RPBE": [-6.1, -5.7, -5.4], "range": [6.1, 5.7, 5.4], "range_without_RPBE": [0.0, 0.0, 0.0]}}}, "in_rev-vdW-DF2": {"apart": {"N2H4*": "N to 1 Mo (×2)", "H*": "H to 3 Mo", "NH2NH*": "N to 2 Mo; N to 1 Mo"}, "along_the_path": {"before": {"eV_against_the_top_on_the_structures_mesh": -0.34, "parting_N4–H6_Å": 1.05, "bonded": "N to 1 Mo (×2)"}, "top": {"eV_against_the_top_on_the_structures_mesh": 0.0, "parting_N4–H6_Å": 1.3, "bonded": "N to 1 Mo; N to 2 Mo; H to 1 Mo"}, "after": {"eV_against_the_top_on_the_structures_mesh": -1.44, "parting_N4–H6_Å": 2.73, "bonded": "N to 1 Mo; N to 2 Mo; H to 2 Mo"}}, "at_the_top": {"bonds_to_the_slab_Å": {"N1–Mo(s)": [2.29], "N4–Mo(s)": [2.2, 2.58], "H6–Mo(s)": [2.04]}, "own_bonds_Å": {"N1–H2": 1.04, "N1–H3": 1.03, "N1–N4": 1.46, "N4–H5": 1.04, "N4–H6": 1.3}, "bader_charge_e": -0.36, "bader_charges_e": {"N1": -0.74, "H2": 0.35, "H3": 0.37, "N4": -0.74, "H5": 0.35, "H6": 0.05}, "work_function_eV": {"the_layer_alone": 3.6, "with_it": 3.33}, "wavenumbers_cm-1": "1120i 164 210 213 337 416 510 710 875 954 1035 1200 1239 1355 1505 3173 3207 3338", "to_the_nearest_spectators_Å": ["H2–H(l) 2.26", "H5–H(l) 2.98", "H3–H(l) 3.20"], "structure_Å": "N1 0.00 0.00 1.20; H2 -0.12 -0.96 1.56; H3 0.38 0.61 1.93; N4 -1.29 0.53 0.77; H5 -1.86 0.86 1.57; H6 -1.99 -0.53 0.50; Mo(s) 1.08 0.08 -0.82; Mo(s) -1.93 -0.45 -1.54; Mo(s) -0.97 2.04 -0.79; H(l) -1.00 -2.95 2.19; H(l) -4.56 0.20 2.64; H(l) 2.65 2.75 2.65"}}, "doubts": ["The barrier to getting through the layer from the gas has no estimate here, and may be what limits this step."], "run_times": ["a search for a fragment's layers with the learned potential PET-MAD (162 atoms): 6,556 s on 16 vCPUs (AMD EPYC).", "anneals by molecular dynamics, and relaxations with a learned potential, and not DFT (90 atoms): 117 s on one shared H100.", "relaxations with a learned potential, and not DFT (90 atoms): 1 s on one shared H100.", "rev-vdW-DF2 relaxation of a slab in our DFT code, 4 runs (90 atoms): 252 to 466 s each on 16 vCPUs (Intel Xeon).", "rev-vdW-DF2 single point on a slab in our DFT code, with a search for lower electronic states, 4 runs (90 to 96 atoms): 73 to 850 s each on 16 vCPUs (AMD EPYC, Intel Xeon).", "a search for a fragment's poses with the learned potential PET-MAD (72 atoms): 180 s on 16 vCPUs (AMD EPYC).", "a search for a step's saddles with the learned potential PET-MAD, 2 runs (72 to 96 atoms): 680 to 1,062 s each on 16 vCPUs (AMD EPYC).", "a search for a fragment's poses among spectators with the learned potential PET-MAD (96 atoms): 236 s on 16 vCPUs (AMD EPYC).", "rev-vdW-DF2 search for a saddle and its ends in our DFT code, with the learned potential PET-MAD choosing the steps (96 atoms): 843 s on 16 vCPUs (AMD EPYC).", "r²SCAN+rVV10 single point on a slab in our DFT code, with a search for lower electronic states, 2 runs (90 to 96 atoms): 196 to 221 s each on 16 vCPUs (AMD EPYC, Intel Xeon).", "optB88-vdW single point on a slab in our DFT code, with a search for lower electronic states, 2 runs (90 to 96 atoms): 55 to 61 s each on 16 vCPUs (AMD EPYC).", "RPBE single point on a slab in our DFT code, with a search for lower electronic states, 2 runs (90 to 96 atoms): 47 to 49 s each on 16 vCPUs (AMD EPYC).", "rev-vdW-DF2 force constants of an adsorbate by finite differences in our DFT code (96 atoms): 789 s on 16 vCPUs (Intel Xeon)."]}